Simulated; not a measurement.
{"formula": "CdTe", "space_group": "F-43m", "property": "relaxed structure and ground state", "method": {"name": "AM05", "program": "VASP 6.6.1", "in_general": "The crystal is relaxed with density functional theory in VASP, a plane-wave PAW code, using AM05, a GGA functional, with spin. DFT starts from a learned potential's guess (PET-MAD or PET-OMat) where that lies near the starting structure, and from the starting structure too where the guess goes far. A few collinear magnetic orders are tried wherever a moment survives, and the relaxation keeps the starting symmetry unless such an order lowers it. All this is at 0 K, for perfectly ordered crystals, without zero-point energy, spin–orbit coupling, a Hubbard U or long-range dispersion forces. VASP gives the energies, forces and stresses, and our own optimiser moves the atoms and the cell, with the stress corrected for the finite cutoff.", "caveats": ["Spin–orbit coupling, which is left out, may narrow this gap. In our tests on 257 tellurides, pooled over methods from PBE and r²SCAN to hybrids and G₀W₀, it took 0.2 eV off the gap in the median, and up to 0.6."]}, "values": {"volume_Å3_per_atom": 34.66, "density_g_per_cm3": 5.75, "formation_energy_eV_per_atom": -0.418, "band_gap_eV": 0.68, "least_direct_gap_eV": 0.68, "magnetic_order": "none"}, "structure": {"cell": {"a": 6.521}, "sites": [["Cd", "4a", 0, 0, 0], ["Te", "4c", 0.25, 0.25, 0.25]], "relaxed_in": "AM05", "starting_structure": "a measured one from the Crystallography Open Database", "before_relaxation": {"space_group": "F-43m", "cell": {"a": 6.48}, "sites": [["Cd", "4a", 0, 0, 0], ["Te", "4c", 0.25, 0.25, 0.25]]}}, "measured": ["Measured at an unlisted temperature: a = 6.480 Å (Wyckoff, Crystal Structures, volume 1, 1963; COD 9008840). The relaxed volume is 1.9% larger."], "notes_on_the_results": {"notes": ["Relaxed CdTe: space group F-43m, 2 atoms in the primitive cell, 34.66 Å³ per atom, 5.75 g/cm³", "Neighbours: Cd has 4 Te at 2.82 Å [CdTe₄ tetrahedron]. Te has 4 Cd at 2.82 Å.", "Formation energy: −0.418 eV per atom, from hcp Cd (space group P6_3/mmc) and trigonal Te (space group P3_121).", "Magnetism: no moments survive from a start with parallel spins.", "Band gap (AM05): 0.68 eV, direct, at Γ. Spin–orbit coupling, which is left out, may narrow this gap. In our tests on 257 tellurides, pooled over methods from PBE and r²SCAN to hybrids and G₀W₀, it took 0.2 eV off the gap in the median, and up to 0.6."]}, "run_times": {"this_calculation": ["VASP, AM05 single point, 3 runs (2 atoms): from 10 s (4×4×4 k-mesh, spin-polarised, light settings) to 21 s (864 k-points) on 16 vCPUs (AMD EPYC), summing to 47 s.", "The learned potential PET-OMat, finite-difference Hessian to precondition DFT's relaxation (2 atoms): 8 s on 4 vCPUs (Intel Xeon).", "VASP, AM05 relaxation (2 atoms, 5×5×5 k-mesh, 3 steps): 24 s on 16 vCPUs (AMD EPYC).", "VASP, AM05 single point with band energies (2 atoms, 7×7×7 k-mesh, bands at 74 k-points): 24 s on 16 vCPUs (AMD EPYC).", "Together these used 26 vCPU-minutes."]}}